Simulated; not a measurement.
{"material": "amorphous SiO₂/largely crystalline HfO₂ with an oxide layer of 75% Al and 25% Ti", "family": "dipole layers between amorphous silica and largely crystalline hafnia", "design": {"dopant": "Al", "codopant": "Ti", "share": 25}, "added_cations_1e14_per_cm2": {"Al": 5.44, "Ti": 1.81}, "method": "Learned potentials made this structure. NEP89 quenched the two films, and PET-MAD relaxed them, and then, with every mass set to 25 u, melted the middle of the stack at 5000 K, held it at 3200 K for 4.5 ps, cooled it to 1400 K in 9 ps and then to 100 K, and relaxed it. r²SCAN at 500 eV (PAW, Γ point, dipole correction) then relaxed it for up to 12 steps, towards 0.12 eV/Å. Atoms tagged 0 stayed where the potentials put them, and those tagged 2 moved as one body. The undoped stacks' and crystalline oxides' values were calculated beforehand in the DFT code, with the same PAW files. A threshold shift is the vacuum step of a blank, which is the same stack with a layer of HfO₂, less this stack's.", "check_against_measurements": "This method missed its check: for six elements, differences between mean shifts were 0.32 V off, where 0.25 was allowed and predicting no change gives 0.44. That supports a large change's direction, and not its size. The other quantities are unchecked. Measured with Al alone, in other stacks: +40 mV for each 10¹⁴/cm² (Suarez-Segovia et al., IEEE Electron Device Letters), and +0.12 V for 0.56 nm of its oxide (Zheng et al., IEEE Transactions on Electron Devices, 2022). Measured with Ti alone, in other stacks: about +0.25 V for 1 nm of its oxide (Maeng et al., Applied Physics Letters 96, 082905, 2010).", "limits": "There is no silicon channel, gate metal or fixed charge, and the layer was put at the interface by hand. The potentials have no explicit long-range electrostatics. PET-MAD's energies favour large dipoles more than r²SCAN's do, so it probably exaggerates differences between layers. The slab's free faces can set its gap. The melt's height is fixed by an assumed volume for each oxide, which the added thickness mostly repeats.", "note": "This is one small glass. Its step scatters from glass to glass by 0.6 to 1.2 V, depending on the layer, so only the mean of many is a prediction. A state's shares are as the DFT code divides it among the atoms, and another division would give other shares.", "zero_of_the_shifts": "The blank only adds HfO₂ to HfO₂, which should shift nothing, yet its vacuum step lies 0.26 ± 0.05 V from that of the stack with no layer, for an unknown cause. So the zero of these shifts is unsure by about that much, and those from the blank were mostly more negative than the measured ones.", "threshold_shift_of_all_cells_V": {"mean": 0.167, "standard_error": 0.069, "cells": 128, "mean_from_the_stack_with_no_layer": 0.431}, "r2SCAN": {"vacuum_step_hafnia_less_silica_eV": -2.092, "slab_gap_eV": 3.214, "highest_filled_state_shares": {"O": 0.94, "Si": 0.0, "Hf": 0.05, "Al": 0.01, "Ti": 0.0}, "lowest_empty_state_shares": {"O": 0.18, "Si": 0.0, "Hf": 0.03, "Al": 0.01, "Ti": 0.78}, "threshold_shift_V": 0.39, "largest_force_left_eV_per_angstrom": 0.077, "dopants": {"Al": {"effective_coordination_number": 4.31, "oxygen_bond_angstrom": 1.8, "share_of_its_oxygens_on_Si": 0.22, "share_of_its_oxygens_on_Hf": 0.7}, "Ti": {"effective_coordination_number": 3.98, "oxygen_bond_angstrom": 1.839, "share_of_its_oxygens_on_Si": 0.33, "share_of_its_oxygens_on_Hf": 0.44}}, "Si_O_Si_bridges": 43, "oxygens_on_one_Si": 10, "O_O_bonds": 0}, "structure_from_the_learned_potentials": {"cell_angstrom": [10.5, 10.5, 29.0], "elements": "O O O O O Si Si Si Si O Si Si O O O O O O O O Si Si O O Si Si O O O O Si O O Si Si O O Si O O Si Si Si Si O Si O O O O O O Si Si O O O Si O O O O O Si O O O O O Si O O Hf O Hf Hf Hf Hf O O O O O O O O O O O Hf O O O O O O O O O O O O O O Hf Hf Hf O O O O O Hf Hf Hf O O O O O Hf Hf Hf Hf Hf Hf O Hf O Hf Hf O O O O O Hf Hf O O Hf O O O O Al O Al O O Ti Al O Al Al O O O O Al Ti O O O O", "tags": "011010011110010011100101011000111100001111111011100001110000000000111001221111211121211221222121121212211212212121211212122122221122111121222112111111111111111111111", "positions_angstrom": [[1.5, 6.109, 8.828], [8.866, 3.249, 10.208], [9.328, 9.559, 12.154], [9.453, 1.032, 5.502], [8.154, 7.254, 11.837], [4.208, 8.184, 6.507], [9.647, 2.476, 6.296], [7.708, 5.7, 11.973], [9.614, 8.016, 11.804], [3.641, 9.365, 10.636], [7.427, 3.84, 9.714], [3.072, 6.487, 8.695], [7.533, 4.379, 8.198], [4.277, 5.315, 17.738], [8.498, 3.562, 5.883], [2.8, 2.696, 7.821], [2.18, 1.594, 10.11], [0.825, 3.695, 11.113], [2.414, 7.636, 12.25], [9.347, 2.106, 7.86], [7.524, 4.675, 6.611], [9.864, 4.306, 10.898], [7.769, 8.031, 7.94], [2.391, 2.353, 12.714], [6.704, 9.218, 7.97], [0.068, 6.768, 9.184], [6.919, 4.068, 15.243], [3.265, 4.152, 5.736], [8.193, 6.123, 6.227], [9.105, 8.671, 5.7], [1.429, 2.195, 11.435], [4.072, 1.493, 17.728], [9.204, 0.409, 9.956], [6.464, 1.848, 11.597], [9.963, 10.041, 6.013], [0.976, 9.902, 5.494], [5.645, 8.907, 6.785], [2.952, 1.328, 8.685], [5.559, 0.524, 11.352], [0.155, 1.301, 11.9], [3.688, 7.89, 11.326], [1.51, 7.381, 13.572], [9.268, 0.555, 11.55], [4.081, 0.346, 16.553], [5.024, 7.882, 12.245], [2.338, 2.895, 6.264], [7.951, 1.338, 12.047], [3.689, 6.741, 10.174], [7.02, 5.131, 10.628], [3.351, 7.867, 7.86], [0.69, 3.065, 6.132], [9.98, 10.101, 7.635], [4.397, 5.188, 6.374], [4.916, 10.22, 10.114], [5.942, 9.184, 9.405], [5.044, 8.177, 18.08], [5.934, 4.643, 6.171], [2.359, 10.478, 6.109], [3.961, 5.355, 7.943], [3.424, 9.337, 5.687], [2.252, 0.192, 7.741], [2.692, 1.472, 5.514], [4.458, 0.77, 8.949], [8.807, 7.499, 6.833], [10.143, 7.243, 7.696], [4.354, 6.725, 5.76], [10.367, 7.914, 10.33], [9.793, 5.517, 9.827], [6.454, 2.614, 10.122], [9.003, 0.622, 8.417], [7.481, 0.161, 7.987], [9.07, 4.824, 12.25], [4.05, 4.987, 23.078], [5.2, 3.236, 23.502], [7.969, 8.629, 19.368], [8.013, 5.172, 16.388], [0.347, 6.986, 17.826], [2.468, 2.556, 14.662], [10.45, 3.246, 23.506], [6.698, 8.376, 14.852], [7.618, 4.678, 18.238], [1.729, 3.34, 19.685], [2.758, 3.244, 23.453], [8.14, 1.052, 15.106], [5.52, 4.987, 21.689], [6.837, 2.856, 19.959], [6.908, 1.546, 17.837], [5.519, 8.489, 21.686], [10.446, 10.245, 23.501], [5.472, 1.483, 19.313], [8.004, 10.243, 23.452], [8.046, 8.493, 21.495], [5.521, 1.49, 21.684], [4.189, 3.034, 19.713], [2.755, 10.24, 23.449], [2.054, 3.935, 16.529], [9.449, 3.504, 16.464], [2.799, 1.496, 21.494], [7.657, 9.12, 17.403], [2.797, 8.494, 21.489], [0.672, 1.917, 15.165], [5.197, 10.239, 23.499], [5.194, 6.737, 23.501], [5.893, 2.824, 12.719], [8.848, 5.157, 19.58], [1.385, 10.245, 21.976], [2.627, 1.418, 19.365], [8.048, 4.991, 21.497], [10.446, 6.742, 23.502], [4.549, 6.848, 14.996], [8.003, 6.746, 23.452], [4.328, 6.601, 19.882], [6.638, 3.24, 21.977], [8.396, 1.554, 19.351], [1.388, 3.246, 21.978], [4.112, 10.435, 19.741], [0.171, 5.122, 18.572], [8.05, 1.495, 21.496], [6.812, 10.39, 19.89], [8.007, 3.243, 23.454], [3.286, 4.845, 19.447], [4.047, 8.488, 23.075], [9.298, 8.492, 23.08], [0.518, 3.345, 17.726], [6.634, 6.739, 21.977], [9.301, 4.992, 23.081], [2.753, 6.744, 23.445], [4.053, 1.489, 23.077], [9.548, 3.121, 19.422], [3.224, 5.555, 15.815], [6.636, 10.241, 21.976], [0.269, 8.494, 21.69], [6.624, 6.622, 16.957], [9.363, 10.183, 19.518], [2.18, 7.083, 16.863], [4.08, 4.024, 14.644], [9.301, 1.494, 23.081], [3.403, 8.412, 19.398], [0.271, 1.498, 21.69], [2.798, 4.989, 21.492], [1.383, 6.743, 21.974], [9.411, 7.203, 19.293], [0.498, 9.028, 17.331], [0.269, 4.993, 21.688], [9.32, 0.93, 17.358], [6.174, 8.333, 16.594], [10.499, 7.325, 12.958], [5.769, 3.982, 13.98], [1.661, 8.66, 14.554], [5.579, 10.209, 16.343], [7.456, 0.338, 16.56], [9.548, 1.879, 15.733], [1.927, 6.013, 14.335], [0.218, 10.417, 18.366], [5.588, 6.482, 18.47], [1.171, 1.415, 17.986], [1.825, 6.962, 19.597], [6.928, 6.801, 19.782], [1.535, 10.179, 19.768], [1.893, 8.74, 16.228], [5.762, 7.321, 13.798], [3.538, 1.027, 15.212], [9.603, 6.422, 16.424], [3.081, 9.68, 17.084], [6.559, 5.622, 13.174]]}, "structure_after_r2SCAN": {"cell_angstrom": [10.5, 10.5, 29.0], "elements": "O O O O O Si Si Si Si O Si Si O O O O O O O O Si Si O O Si Si O O O O Si O O Si Si O O Si O O Si Si Si Si O Si O O O O O O Si Si O O O Si O O O O O Si O O O O O Si O O Hf O Hf Hf Hf Hf O O O O O O O O O O O Hf O O O O O O O O O O O O O O Hf Hf Hf O O O O O Hf Hf Hf O O O O O Hf Hf Hf Hf Hf Hf O Hf O Hf Hf O O O O O Hf Hf O O Hf O O O O Al O Al O O Ti Al O Al Al O O O O Al Ti O O O O", "tags": "011010011110010011100101011000111100001111111011100001110000000000111001221111211121211221222121121212211212212121211212122122221122111121222112111111111111111111111", "positions_angstrom": [[1.5, 6.109, 8.828], [8.91, 3.237, 10.186], [9.454, 9.554, 12.164], [9.453, 1.032, 5.502], [8.245, 7.254, 11.826], [4.208, 8.184, 6.507], [9.647, 2.476, 6.296], [7.814, 5.694, 11.921], [9.716, 8.009, 11.812], [3.66, 9.356, 10.624], [7.465, 3.816, 9.696], [3.072, 6.487, 8.695], [7.533, 4.379, 8.198], [4.653, 5.249, 17.527], [8.498, 3.562, 5.883], [2.8, 2.696, 7.821], [2.183, 1.568, 10.106], [0.884, 3.711, 11.047], [2.483, 7.581, 12.164], [9.347, 2.106, 7.86], [7.524, 4.675, 6.611], [9.917, 4.299, 10.843], [7.769, 8.031, 7.94], [2.471, 2.415, 12.655], [6.704, 9.218, 7.97], [0.08, 6.776, 9.172], [7.214, 3.99, 15.121], [3.265, 4.152, 5.736], [8.193, 6.123, 6.227], [9.105, 8.671, 5.7], [1.469, 2.22, 11.411], [4.462, 1.441, 17.507], [9.273, 0.396, 9.948], [6.529, 1.807, 11.544], [9.963, 10.041, 6.013], [0.976, 9.902, 5.494], [5.645, 8.907, 6.785], [2.952, 1.328, 8.685], [5.583, 0.51, 11.337], [0.192, 1.349, 11.921], [3.766, 7.872, 11.274], [1.634, 7.348, 13.511], [9.342, 0.54, 11.54], [4.433, 0.336, 16.297], [5.121, 7.877, 12.17], [2.338, 2.895, 6.264], [7.997, 1.279, 12.011], [3.759, 6.715, 10.142], [7.076, 5.11, 10.617], [3.351, 7.867, 7.86], [0.69, 3.065, 6.132], [9.98, 10.101, 7.635], [4.397, 5.188, 6.374], [4.927, 10.217, 10.098], [5.952, 9.172, 9.407], [5.318, 8.093, 17.837], [5.934, 4.643, 6.171], [2.359, 10.478, 6.109], [3.961, 5.355, 7.943], [3.424, 9.337, 5.687], [2.252, 0.192, 7.741], [2.692, 1.472, 5.514], [4.458, 0.77, 8.949], [8.807, 7.499, 6.833], [10.143, 7.243, 7.696], [4.354, 6.725, 5.76], [10.426, 7.911, 10.329], [9.792, 5.522, 9.796], [6.511, 2.571, 10.072], [9.003, 0.622, 8.417], [7.481, 0.161, 7.987], [9.156, 4.808, 12.217], [4.485, 4.873, 22.852], [5.635, 3.122, 23.277], [8.357, 8.492, 19.143], [8.354, 5.096, 16.234], [0.682, 6.873, 17.645], [2.826, 2.624, 14.557], [10.885, 3.131, 23.281], [7.071, 8.373, 14.635], [8.061, 4.659, 18.118], [2.139, 3.21, 19.494], [3.193, 3.129, 23.228], [8.547, 0.906, 14.88], [5.955, 4.873, 21.463], [7.278, 2.723, 19.723], [7.291, 1.394, 17.59], [5.954, 8.374, 21.461], [10.881, 10.13, 23.276], [5.876, 1.382, 19.081], [8.439, 10.129, 23.227], [8.481, 8.378, 21.269], [5.956, 1.376, 21.458], [4.607, 2.947, 19.49], [3.19, 10.126, 23.224], [2.476, 3.928, 16.372], [9.725, 3.418, 16.289], [3.234, 1.381, 21.269], [7.958, 9.006, 17.189], [3.232, 8.38, 21.264], [1.06, 1.983, 15.256], [5.632, 10.125, 23.274], [5.63, 6.623, 23.276], [6.009, 2.813, 12.656], [9.396, 4.922, 19.394], [1.82, 10.131, 21.751], [3.042, 1.31, 19.152], [8.483, 4.877, 21.272], [10.881, 6.627, 23.277], [4.874, 7.056, 15.031], [8.438, 6.632, 23.227], [4.667, 6.493, 19.67], [7.073, 3.125, 21.752], [8.796, 1.398, 19.103], [1.823, 3.132, 21.753], [4.524, 10.33, 19.498], [0.654, 4.969, 18.291], [8.485, 1.38, 21.27], [7.234, 10.281, 19.666], [8.442, 3.129, 23.228], [3.644, 4.726, 19.221], [4.482, 8.374, 22.85], [9.733, 8.378, 22.855], [0.903, 3.174, 17.41], [7.069, 6.625, 21.752], [9.736, 4.877, 22.856], [3.188, 6.63, 23.22], [4.488, 1.375, 22.852], [10.005, 2.947, 19.171], [3.571, 5.612, 15.699], [7.071, 10.126, 21.751], [0.704, 8.38, 21.465], [6.974, 6.547, 16.775], [9.773, 10.06, 19.336], [2.579, 7.11, 16.794], [4.364, 4.121, 14.485], [9.736, 1.38, 22.856], [3.727, 8.304, 19.18], [0.706, 1.384, 21.465], [3.234, 4.875, 21.267], [1.818, 6.629, 21.748], [9.784, 7.025, 19.112], [0.806, 8.921, 17.175], [0.704, 4.879, 21.463], [9.701, 0.821, 17.158], [6.418, 8.218, 16.355], [10.597, 7.279, 12.953], [6.041, 3.989, 13.886], [1.82, 8.653, 14.441], [5.896, 10.129, 16.097], [7.79, 0.175, 16.306], [9.866, 1.79, 15.57], [2.164, 6.027, 14.293], [0.616, 10.305, 18.201], [5.924, 6.436, 18.284], [1.558, 1.282, 17.829], [2.163, 6.834, 19.461], [7.217, 6.827, 19.578], [1.971, 10.02, 19.542], [2.191, 8.714, 16.079], [6.002, 7.375, 13.673], [3.948, 1.094, 14.97], [9.959, 6.332, 16.232], [3.387, 9.715, 16.802], [6.691, 5.614, 13.136]]}, "run_times": ["melt and quench of 2 cells with the learned potential PET-MAD, 64 runs (165 atoms): 2,324 to 6,083 s each on 4 vCPUs (AMD EPYC, Intel Xeon).", "r²SCAN relaxation, 128 runs (165 atoms): 109 to 715 s each on 16 vCPUs (AMD EPYC, Intel Xeon).", "HSE06 single point, 4 runs (165 atoms): 461 to 932 s each on 16 vCPUs (AMD EPYC, Intel Xeon)."]}